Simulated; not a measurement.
{"formula": "SrEuZnTe3", "space_group": "Cmcm", "property": "Mössbauer parameters", "of": {"nucleus": "151Eu"}, "method": {"name": "r²SCAN+rVV10", "program": "dft", "known_error": "In our tests its isomer shifts missed 26 measured ones by 1.3 mm/s on average, of a range of 14."}, "notes": ["The parameters are for atoms at rest. Velocities are for the γ ray of 21.54 keV. The coupling is eQVzz, for the ground level's tabulated quadrupole moment Q of +903 mb (Stone, IAEA, INDC(NDS)-0833, 2021).", "The isomer shift is against EuF₃, from the density at the nucleus by a straight line that is fitted to the measured shifts of 26 sites. It spreads the shifts of Eu(II) about half as widely again as they are measured. For Eu(III) it has held only in oxides and a fluoride. Beside Cl and Br, r²SCAN left that ion partly divalent, and its shift 4 mm/s too low. We haven't compared this nucleus's calculated couplings with measured ones.", "Spin–orbit coupling is left out, which can move the gradients at and beside Eu and Te. In our tests it moved some heavy elements' by next to nothing, and Bi's in Bi₂Se₃ by over half.", "The gradients are those of the magnetic state, whose order, uneven filling of the orbitals or slight distortion can give a site a gradient or an asymmetry that the structure's symmetry forbids.", "The remaining notes are on the crystal's structure and ground state.", "r²SCAN can make the volume of a compound of divalent Eu 5% too small.", "r²SCAN puts europium's filled 4f states too high, so the real gap may be much wider than r²SCAN's.", "r²SCAN+rVV10 can choose the wrong magnetic order, or give one to a crystal that really has none."], "caution": "The crystal's structure or ground state is in some doubt; see the notes after the results.", "structure": {"cell": {"a": 4.427, "b": 14.588, "c": 12.082}, "sites": [["Sr", "4c", 0, 0.2461, 0.25], ["Eu", "4a", 0, 0, 0], ["Zn", "4c", 0, 0.5352, 0.25], ["Te", "4c", 0, 0.9221, 0.25], ["Te", "8f", 0, 0.3528, 0.5779]], "relaxed_in": "r²SCAN+rVV10", "starting_structure": "a calculated one from the Open Quantum Materials Database"}, "values": {"sites": {"Eu": {"isomer_shift_mm_per_s": -12.0, "quadrupole_coupling_mm_per_s": -2.93, "Vzz_1e21_V_per_m2": -2.33, "asymmetry": 0.68, "Vzz_axis": "at 43° to its shortest bond (to Te)"}}}, "ground_state": {"method": "r²SCAN+rVV10", "program": "dft", "energy_above_hull_meV_per_atom": 71, "magnetic_order": "ferromagnetic", "kind_of_order_is_decided_in_this_method": false}, "notes_on_the_results": {"notes": ["No hyperfine field is given, since in our tests at Eu and Gd its contact part was 3 to 8 times the whole measured field.", "The remaining notes are on the crystal's structure and ground state.", "The magnetic order is undecided, since the lowest states are too close to rank with confidence."]}, "run_times": {"this_property": ["r²SCAN+rVV10 single point with electric field gradients, 2 runs (12 atoms, spin-polarised): 40 s (288 k-points) and 62 s (576 k-points) on 16 vCPUs (AMD EPYC)."]}}